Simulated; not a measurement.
{"material": "β-In₀.₂₅Ga₁.₇₅O₃/β-Al₀.₇₅In₀.₅Ga₀.₇₅O₃ on β-Ga₂O₃(−201)", "family": "junctions of β-Ga₂O₃'s alloys", "design": {"substrate": "beta-Ga2O3", "face": "-201", "first": "beta-In0.25Ga1.75O3", "second": "beta-Al0.75In0.5Ga0.75O3"}, "junction": "β-In₀.₂₅Ga₁.₇₅O₃/β-Al₀.₇₅In₀.₅Ga₀.₇₅O₃ on β-Ga₂O₃(−201)", "structure": "β-gallia", "substrate": "β-Ga₂O₃", "face": "(−201)", "method": {"program": "dft", "version": "0.2.0 for most permittivities and relaxations of superlattices", "settings": "PAW at 520 eV. Each layer is relaxed in r²SCAN as a strained bulk crystal. Its band edges are those of a dielectric-dependent hybrid, which is PBE0 with its share of exact exchange set once to the inverse of the layer's electronic permittivity in r²SCAN. r²SCAN adds the shifts from a finer k-mesh and from spin–orbit coupling. The potentials at the atoms of an r²SCAN superlattice line up the two layers, whose middles are held while the interfaces relax, and the barriers are the mean of its two interfaces'."}, "check_against_measurements": {"summary": "The barrier for electrons was compared with 10 measured junctions of β-(Al,Ga)₂O₃ on β-Ga₂O₃ (Bhuiyan et al., 2020, 2021 and 2023; Wakabayashi et al., 2018), each a valence offset from photoemission plus measured gaps, with up to 52% Al, which was rounded to eighths. Its mean error was 0.07 eV in a value and 0.12 eV in a change between two junctions, but nine of the ten come from one laboratory and are uncertain by 0.15 to 0.2 eV, and four are on (100), which isn't offered here since its calculated value depends by up to 0.2 eV on where the alloy's cell is cut. The barrier for holes, on which the type of alignment rests, failed its check, and the face's effect, alloys with In or more Al, other substrates and the gaps are unchecked.", "properties": {"barrier for electrons": {"bar": "met", "least_change_taken_as_resolved": "0.2 eV"}}, "failed": {"barrier for holes": "an error in a change of 0.133 eV, against a bar of 0.06 and 0.125 for predicting no change"}}, "warnings": "An alloy is one small ordered cell, the interfaces are undoped, and the atoms don't vibrate. Whether a layer could be grown, or would relax its strain, separate or take another structure, is untested.", "definitions": "The barrier for electrons is the second layer's conduction edge less the first's, and that for holes is the first's valence edge less the second's. Of the four methods, the last is the result, and the only one that the check against measurements speaks of. The substrate only sets the lattice in the plane. Strain is positive under tension, against a lattice that in an alloy is interpolated linearly between calculated ones.", "barriers_from_the_first_layer_into_the_second_eV": {"r²SCAN": {"electrons": 0.245, "holes": -0.292}, "HSE06": {"electrons": 0.181, "holes": -0.285}, "dielectric-dependent hybrid": {"electrons": 0.247, "holes": -0.15}, "that hybrid with spin–orbit coupling": {"electrons": 0.247, "holes": -0.149}}, "calculated_alignment": "staggered (type II)", "layers": [{"material": "β-In₀.₂₅Ga₁.₇₅O₃", "is_an_ordered_model_of_an_alloy": true, "strains_along_the_cell_vectors_in_the_plane_percent": [-1.73, -1.52], "principal_strains_in_the_plane_percent": [-1.73, -1.52], "strain_along_the_growth_percent": 1.47, "mean_bonds_A": {"In–O": 2.131, "Ga–O": 1.998, "Ga–O in tetrahedra": 1.841}, "electronic_permittivity_r2scan": 3.8, "share_of_exact_exchange": 0.263, "orbitals_of_the_edges_r2scan": {"valence": {"O 2p": 0.982, "Ga 4p": 0.005, "Ga 3d": 0.007}, "conduction": {"O 2s": 0.312, "O 2p": 0.015, "In 5s": 0.106, "Ga 4s": 0.551, "Ga 4p": 0.015}}, "gap_eV": {"r²SCAN": 2.869, "HSE06": 4.012, "dielectric-dependent hybrid": 4.871, "that hybrid with spin–orbit coupling": 4.871}, "structure_before_relaxing_A": {"symbols": ["O", "O", "O", "O", "O", "O", "O", "O", "O", "O", "O", "O", "In", "Ga", "Ga", "Ga", "Ga", "Ga", "Ga", "Ga"], "cell": [[14.736743, 0.0, 0.0], [0.0, 3.039, 0.0], [3.49554, 0.0, 4.776452]], "positions": [[3.307989, 0.0, 1.03649], [10.67636, 1.5195, 1.03649], [13.0742, 0.0, 1.050819], [5.705828, 1.5195, 1.050819], [8.235743, 0.0, 1.26576], [15.604115, 1.5195, 1.26576], [9.99654, 0.0, 3.510692], [2.628169, 1.5195, 3.510692], [5.158084, 0.0, 3.725632], [12.526455, 1.5195, 3.725632], [14.924294, 0.0, 3.739962], [7.555923, 1.5195, 3.739962], [5.031466, 0.0, 0.028659], [12.399838, 1.5195, 0.028659], [13.200817, 0.0, 4.747793], [5.832445, 1.5195, 4.747793], [14.756219, 0.0, 1.838934], [7.387848, 1.5195, 1.838934], [3.476064, 0.0, 2.937518], [10.844436, 1.5195, 2.937518]]}, "structure_after_relaxing_A": {"symbols": ["O", "O", "O", "O", "O", "O", "O", "O", "O", "O", "O", "O", "In", "Ga", "Ga", "Ga", "Ga", "Ga", "Ga", "Ga"], "cell": [[14.736743, 0.0, 0.0], [0.0, 3.039, 0.0], [3.434852, 0.0, 4.799467]], "positions": [[3.158872, 0.0, 1.077768], [10.693523, 1.5195, 0.992275], [13.031119, 0.0, 1.060572], [5.746108, 1.5195, 1.242337], [8.277822, -0.0, 1.256624], [15.507452, 1.5195, 1.295759], [10.113248, -0.0, 3.423525], [2.555837, 1.5195, 3.535228], [5.003913, 0.0, 3.806864], [12.551411, 1.5195, 3.733213], [14.893311, -0.0, 3.752613], [7.410018, 1.5195, 3.72015], [5.070134, -0.0, 0.001222], [12.417858, 1.5195, -0.011127], [13.17319, 0.0, 4.773015], [5.647355, 1.5195, 4.807818], [14.676385, 0.0, 1.891449], [7.440433, 1.5195, 1.869412], [3.389092, -0.0, 2.931362], [10.958874, 1.5195, 2.834595]]}}, {"material": "β-Al₀.₇₅In₀.₅Ga₀.₇₅O₃", "is_an_ordered_model_of_an_alloy": true, "strains_along_the_cell_vectors_in_the_plane_percent": [-2.07, -1.46], "principal_strains_in_the_plane_percent": [-2.07, -1.46], "strain_along_the_growth_percent": 1.88, "mean_bonds_A": {"In–O": 2.128, "Al–O": 1.963, "Al–O in tetrahedra": 1.797, "Ga–O in tetrahedra": 1.835}, "electronic_permittivity_r2scan": 3.53, "share_of_exact_exchange": 0.283, "orbitals_of_the_edges_r2scan": {"valence": {"O 2p": 0.971, "Al 3p": 0.011}, "conduction": {"O 2s": 0.271, "O 2p": 0.115, "In 5s": 0.23, "In 5p": 0.02, "Al 3s": 0.089, "Al 3p": 0.005, "Ga 4s": 0.263, "Ga 4p": 0.007}}, "gap_eV": {"r²SCAN": 2.822, "HSE06": 3.907, "dielectric-dependent hybrid": 4.968, "that hybrid with spin–orbit coupling": 4.969}, "structure_before_relaxing_A": {"symbols": ["O", "O", "O", "O", "O", "O", "O", "O", "O", "O", "O", "O", "In", "Al", "In", "Al", "Al", "Ga", "Ga", "Ga"], "cell": [[14.736743, 0.0, 0.0], [0.0, 3.039, 0.0], [3.493066, 0.0, 4.76209]], "positions": [[3.307452, 0.0, 1.033373], [10.675824, 1.5195, 1.033373], [13.073655, 0.0, 1.04766], [5.705284, 1.5195, 1.04766], [8.235087, 0.0, 1.261954], [15.603459, 1.5195, 1.261954], [9.994722, 0.0, 3.500136], [2.626351, 1.5195, 3.500136], [5.156154, 0.0, 3.71443], [12.524526, 1.5195, 3.71443], [14.922358, 0.0, 3.728716], [7.553986, 1.5195, 3.728716], [5.031451, 0.0, 0.028573], [12.399823, 1.5195, 0.028573], [13.198358, 0.0, 4.733517], [5.829987, 1.5195, 4.733517], [14.755267, 0.0, 1.833405], [7.386895, 1.5195, 1.833405], [3.474543, 0.0, 2.928685], [10.842914, 1.5195, 2.928685]]}, "structure_after_relaxing_A": {"symbols": ["O", "O", "O", "O", "O", "O", "O", "O", "O", "O", "O", "O", "In", "Al", "In", "Al", "Al", "Ga", "Ga", "Ga"], "cell": [[14.736743, 0.0, 0.0], [0.0, 3.039, 0.0], [3.438924, 0.0, 4.799761]], "positions": [[3.089335, 0.0, 1.100746], [10.900705, 1.5195, 0.989196], [13.217814, 0.0, 0.923237], [5.623313, 1.5195, 1.286931], [8.135733, 0.0, 1.349342], [15.516596, 1.5195, 1.304509], [10.026063, 0.0, 3.420957], [2.610803, 1.5195, 3.532904], [5.0115, -0.0, 3.914418], [12.531622, 1.5195, 3.52075], [15.066749, -0.0, 3.648395], [7.290497, 1.5195, 3.801365], [4.980362, 0.0, 0.026144], [12.569222, 1.5195, -0.038814], [13.206, 0.0, 4.752281], [5.606332, 1.5195, 4.8824], [14.766999, -0.0, 1.838997], [7.291185, 1.5195, 1.963509], [3.436348, -0.0, 2.952761], [10.879495, 1.5195, 2.827583]]}}], "superlattice": {"thicknesses_A": {"β-Al₀.₇₅In₀.₅Ga₀.₇₅O₃": 14.4, "β-In₀.₂₅Ga₁.₇₅O₃": 14.4}, "atoms_held": [1, 4, 7, 10, 13, 16, 19, 22, 25, 28, 31, 34, 37, 40, 43, 46, 49, 52, 55, 58, 61, 64, 67, 70, 73, 76, 79, 82, 85, 88, 91, 94, 97, 100, 103, 106, 109, 112, 115, 118], "structure_before_relaxing_A": {"symbols": ["O", "O", "O", "O", "O", "O", "O", "O", "O", "O", "O", "O", "O", "O", "O", "O", "O", "O", "O", "O", "O", "O", "O", "O", "O", "O", "O", "O", "O", "O", "O", "O", "O", "O", "O", "O", "In", "In", "In", "Al", "Al", "Al", "In", "In", "In", "Al", "Al", "Al", "Al", "Al", "Al", "Ga", "Ga", "Ga", "Ga", "Ga", "Ga", "Ga", "Ga", "Ga", "O", "O", "O", "O", "O", "O", "O", "O", "O", "O", "O", "O", "O", "O", "O", "O", "O", "O", "O", "O", "O", "O", "O", "O", "O", "O", "O", "O", "O", "O", "O", "O", "O", "O", "O", "O", "In", "In", "In", "Ga", "Ga", "Ga", "Ga", "Ga", "Ga", "Ga", "Ga", "Ga", "Ga", "Ga", "Ga", "Ga", "Ga", "Ga", "Ga", "Ga", "Ga", "Ga", "Ga", "Ga"], "cell": [[14.736743, 0.0, 0.0], [0.0, 3.039, 0.0], [5.884585, 0.0, 28.797684]], "positions": [[3.089335, 0.0, 1.100746], [6.528259, 0.0, 5.900507], [9.967183, 0.0, 10.700268], [10.900705, 1.5195, 0.989196], [14.339629, 1.5195, 5.788957], [3.04181, 1.5195, 10.588718], [13.217814, 0.0, 0.923237], [1.919995, 0.0, 5.722998], [5.358919, 0.0, 10.522759], [5.623313, 1.5195, 1.286931], [9.062237, 1.5195, 6.086692], [12.501161, 1.5195, 10.886453], [8.135733, 0.0, 1.349342], [11.574657, 0.0, 6.149103], [15.013581, 0.0, 10.948864], [0.779853, 1.5195, 1.304509], [4.218777, 1.5195, 6.10427], [7.657701, 1.5195, 10.904031], [10.026063, 0.0, 3.420957], [13.464987, 0.0, 8.220718], [16.903911, 0.0, 13.020479], [2.610803, 1.5195, 3.532904], [6.049727, 1.5195, 8.332665], [9.488651, 1.5195, 13.132426], [5.0115, 0.0, 3.914418], [8.450424, 0.0, 8.714179], [11.889348, 0.0, 13.51394], [12.531622, 1.5195, 3.52075], [15.970546, 1.5195, 8.320511], [4.672727, 1.5195, 13.120272], [15.066749, 0.0, 3.648395], [3.76893, 0.0, 8.448156], [7.207854, 0.0, 13.247917], [7.290497, 1.5195, 3.801365], [10.729421, 1.5195, 8.601126], [14.168345, 1.5195, 13.400887], [4.980362, 0.0, 0.026144], [8.419286, 0.0, 4.825905], [11.85821, 0.0, 9.625666], [18.453807, 1.5195, 28.75887], [1.271403, 1.5195, 4.760947], [4.710327, 1.5195, 9.560708], [13.206, 0.0, 4.752281], [16.644924, 0.0, 9.552042], [5.347105, 0.0, 14.351803], [5.606332, 1.5195, 4.8824], [9.045256, 1.5195, 9.682161], [12.48418, 1.5195, 14.481922], [14.766999, 0.0, 1.838997], [3.46918, 0.0, 6.638758], [6.908104, 0.0, 11.438519], [7.291185, 1.5195, 1.963509], [10.730109, 1.5195, 6.76327], [14.169033, 1.5195, 11.563031], [3.436348, 0.0, 2.952761], [6.875272, 0.0, 7.752522], [10.314196, 0.0, 12.552283], [10.879495, 1.5195, 2.827583], [14.318419, 1.5195, 7.627344], [3.0206, 1.5195, 12.427105], [13.475644, 0.0, 15.477051], [16.910496, 0.0, 20.276518], [5.608605, 0.0, 25.075985], [6.273552, 1.5195, 15.391558], [9.708404, 1.5195, 20.191025], [13.143256, 1.5195, 24.990492], [8.611148, 0.0, 15.459855], [12.046, 0.0, 20.259322], [15.480852, 0.0, 25.058789], [16.06288, 1.5195, 15.64162], [4.760989, 1.5195, 20.441087], [8.195841, 1.5195, 25.240554], [3.857851, 0.0, 15.655907], [7.292703, 0.0, 20.455374], [10.727555, 0.0, 25.254841], [11.087481, 1.5195, 15.695042], [14.522333, 1.5195, 20.494509], [17.957185, 1.5195, 25.293976], [5.693277, 0.0, 17.822808], [9.128129, 0.0, 22.622275], [12.562981, 0.0, 27.421742], [12.872609, 1.5195, 17.934511], [16.307461, 1.5195, 22.733978], [19.742313, 1.5195, 27.533445], [15.320685, 0.0, 18.206147], [18.755537, 0.0, 23.005614], [7.453646, 0.0, 27.805081], [8.13144, 1.5195, 18.132496], [11.566292, 1.5195, 22.931963], [15.001144, 1.5195, 27.73143], [10.47334, 0.0, 18.151896], [13.908192, 0.0, 22.951363], [17.343044, 0.0, 27.75083], [17.72679, 1.5195, 18.119433], [6.424899, 1.5195, 22.9189], [9.859751, 1.5195, 27.718367], [15.386906, 0.0, 14.400505], [4.085015, 0.0, 19.199972], [7.519867, 0.0, 23.999439], [7.997887, 1.5195, 14.388156], [11.432739, 1.5195, 19.187623], [14.867591, 1.5195, 23.98709], [8.753219, 0.0, 19.172298], [12.188071, 0.0, 23.971765], [15.622923, 0.0, 28.771232], [15.964127, 1.5195, 19.207101], [19.398979, 1.5195, 24.006568], [2.212503, 1.5195, 0.008351], [10.256414, 0.0, 16.290732], [13.691266, 0.0, 21.090199], [17.126118, 0.0, 25.889666], [17.757205, 1.5195, 16.268695], [6.455314, 1.5195, 21.068162], [9.890166, 1.5195, 25.867629], [13.705864, 0.0, 17.330645], [17.140716, 0.0, 22.130112], [5.838825, 0.0, 26.929579], [6.538903, 1.5195, 17.233878], [9.973755, 1.5195, 22.033345], [13.408607, 1.5195, 26.832812]]}, "structure_after_relaxing_A": {"symbols": ["O", "O", "O", "O", "O", "O", "O", "O", "O", "O", "O", "O", "O", "O", "O", "O", "O", "O", "O", "O", "O", "O", "O", "O", "O", "O", "O", "O", "O", "O", "O", "O", "O", "O", "O", "O", "In", "In", "In", "Al", "Al", "Al", "In", "In", "In", "Al", "Al", "Al", "Al", "Al", "Al", "Ga", "Ga", "Ga", "Ga", "Ga", "Ga", "Ga", "Ga", "Ga", "O", "O", "O", "O", "O", "O", "O", "O", "O", "O", "O", "O", "O", "O", "O", "O", "O", "O", "O", "O", "O", "O", "O", "O", "O", "O", "O", "O", "O", "O", "O", "O", "O", "O", "O", "O", "In", "In", "In", "Ga", "Ga", "Ga", "Ga", "Ga", "Ga", "Ga", "Ga", "Ga", "Ga", "Ga", "Ga", "Ga", "Ga", "Ga", "Ga", "Ga", "Ga", "Ga", "Ga", "Ga"], "cell": [[14.736743, 0.0, 0.0], [0.0, 3.039, 0.0], [5.884585, 0.0, 28.797684]], "positions": [[3.159767, 0.0, 1.09129], [6.528259, 0.0, 5.900507], [9.967046, 0.0, 10.687058], [10.772673, 1.5195, 0.964793], [14.339629, 1.5195, 5.788957], [3.040099, 1.5195, 10.580423], [13.150223, 0.0, 0.970211], [1.919995, 0.0, 5.722998], [5.344258, 0.0, 10.505483], [5.749191, 1.5195, 1.246714], [9.062237, 1.5195, 6.086692], [12.485096, 1.5195, 10.892847], [8.314113, 0.0, 1.291863], [11.574657, 0.0, 6.149103], [14.999139, 0.0, 10.934377], [0.723003, 1.5195, 1.322841], [4.218777, 1.5195, 6.10427], [7.653807, 1.5195, 10.895985], [10.052347, 0.0, 3.464117], [13.464987, 0.0, 8.220718], [16.902381, 0.0, 12.993381], [2.605349, 1.5195, 3.519503], [6.049727, 1.5195, 8.332665], [9.544205, 1.5195, 13.11011], [5.010517, 0.0, 3.918163], [8.450424, 0.0, 8.714179], [11.923769, 0.0, 13.4901], [12.524238, 1.5195, 3.49723], [15.970546, 1.5195, 8.320511], [4.677112, 1.5195, 13.114314], [15.061367, 0.0, 3.660665], [3.76893, 0.0, 8.448156], [7.163554, 0.0, 13.205916], [7.321943, 1.5195, 3.752578], [10.729421, 1.5195, 8.601126], [14.184615, 1.5195, 13.393175], [5.057695, 0.0, 0.000299], [8.419286, 0.0, 4.825905], [11.861287, 0.0, 9.612298], [18.362809, 1.5195, 28.824359], [1.271403, 1.5195, 4.760947], [4.697069, 1.5195, 9.541051], [13.189835, 0.0, 4.742486], [16.644924, 0.0, 9.552042], [5.323416, 0.0, 14.368764], [5.611726, 1.5195, 4.865639], [9.045256, 1.5195, 9.682161], [12.516169, 1.5195, 14.451613], [14.71927, 0.0, 1.863056], [3.46918, 0.0, 6.638758], [6.888014, 0.0, 11.400384], [7.436013, 1.5195, 1.890707], [10.730109, 1.5195, 6.76327], [14.162281, 1.5195, 11.554242], [3.442277, 0.0, 2.952951], [6.875272, 0.0, 7.752522], [10.361948, 0.0, 12.517998], [10.854681, 1.5195, 2.805099], [14.318419, 1.5195, 7.627344], [3.029532, 1.5195, 12.417713], [13.413472, 0.0, 15.48518], [16.910496, 0.0, 20.276518], [5.608071, 0.0, 25.088333], [6.414052, 1.5195, 15.424653], [9.708404, 1.5195, 20.191025], [13.150911, 1.5195, 24.99767], [8.692132, 0.0, 15.390053], [12.046, 0.0, 20.259322], [15.49709, 0.0, 25.075878], [15.94196, 1.5195, 15.673927], [4.760989, 1.5195, 20.441087], [8.20852, 1.5195, 25.236404], [3.685407, 0.0, 15.710099], [7.292703, 0.0, 20.455374], [10.738657, 0.0, 25.263094], [11.146838, 1.5195, 15.683904], [14.522333, 1.5195, 20.494509], [17.954886, 1.5195, 25.29397], [5.67388, 0.0, 17.791753], [9.128129, 0.0, 22.622275], [12.579165, 0.0, 27.443426], [12.881772, 1.5195, 17.950164], [16.307461, 1.5195, 22.733978], [19.695046, 1.5195, 27.545385], [15.327207, 0.0, 18.2013], [18.755537, 0.0, 23.005614], [7.425175, 0.0, 27.83465], [8.142771, 1.5195, 18.151595], [11.566292, 1.5195, 22.931963], [15.017896, 1.5195, 27.739966], [10.478416, 0.0, 18.140482], [13.908192, 0.0, 22.951363], [17.399553, 0.0, 27.790136], [17.702751, 1.5195, 18.163799], [6.424899, 1.5195, 22.9189], [9.853738, 1.5195, 27.72228], [15.318413, 0.0, 14.417283], [4.085015, 0.0, 19.199972], [7.516024, 0.0, 24.011774], [8.096843, 1.5195, 14.309538], [11.432739, 1.5195, 19.187623], [14.880919, 1.5195, 24.006006], [8.769067, 0.0, 19.18438], [12.188071, 0.0, 23.971765], [15.66315, 0.0, 28.758095], [15.956045, 1.5195, 19.228337], [19.398979, 1.5195, 24.006568], [2.183405, 1.5195, 0.048696], [10.304337, 0.0, 16.268351], [13.691266, 0.0, 21.090199], [17.148458, 0.0, 25.927468], [17.614062, 1.5195, 16.339701], [6.455314, 1.5195, 21.068162], [9.896905, 1.5195, 25.875051], [13.704833, 0.0, 17.330921], [17.140716, 0.0, 22.130112], [5.803235, 0.0, 26.959026], [6.563688, 1.5195, 17.266328], [9.973755, 1.5195, 22.033345], [13.417865, 1.5195, 26.841997]]}}, "run_times": ["r²SCAN relaxation of a strained layer in the DFT code (20 atoms): 43 s on 16 vCPUs (AMD EPYC).", "r²SCAN bands and permittivity of a strained layer in the DFT code (20 atoms): 186 s on 16 vCPUs (AMD EPYC).", "r²SCAN, HSE06, dielectric-dependent hybrid and spin–orbit levels of a strained layer in the DFT code (20 atoms): 80 s on 16 vCPUs (AMD EPYC).", "r²SCAN relaxation of a strained layer in the DFT code (20 atoms): 34 s on 16 vCPUs (AMD EPYC).", "r²SCAN bands and permittivity of a strained layer in the DFT code (20 atoms): 53 s on 16 vCPUs (AMD EPYC).", "r²SCAN, HSE06, dielectric-dependent hybrid and spin–orbit levels of a strained layer in the DFT code (20 atoms): 96 s on 16 vCPUs (AMD EPYC).", "r²SCAN relaxation of the superlattice (120 atoms): 73 s on 16 vCPUs (AMD EPYC)."]}